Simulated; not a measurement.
{"formula": "K2NaAlH6", "space_group": "Fm-3m", "property": "effective masses", "method": {"name": "r²SCAN without spin–orbit coupling or phonons, as the bare bands' conductivity masses, averaged over each edge's carriers at 300 K", "program": "The DFT code and BoltzTraP2 26.3.1", "known_error": "In our tests against HSE06 with spin–orbit coupling, r²SCAN's mean masses were 8% off for the electrons of 12 semiconductors and 13% off for the holes of nine, which were mostly too light."}, "notes": ["The distance to the next band is the least at one k-point, among the states within 0.1 eV of the edge.", "The remaining notes are on the crystal's structure and ground state.", "The gap in r²SCAN is typically 20 to 30% too narrow, by our tests."], "structure": {"cell": {"a": 8.043}, "sites": [["K", "8c", 0.25, 0.25, 0.25], ["Na", "4a", 0, 0, 0], ["Al", "4b", 0.5, 0.5, 0.5], ["H", "24e", 0.2807, 0, 0]], "relaxed_in": "r²SCAN", "starting_structure": "a calculated one from the Materials Project"}, "values": {"electron_mass_mₑ": 0.41, "electron_density_of_states_mass_mₑ": 0.41, "effective_density_of_conduction_states_at_300_K_per_cm3": 6.5e+18, "conduction_bottom_at": "Γ", "distance_to_the_next_conduction_band_eV": 3.01, "hole_mass_mₑ": 1.1, "hole_density_of_states_mass_mₑ": 2.3, "effective_density_of_valence_states_at_300_K_per_cm3": 8.9e+19, "valence_top_at": "X", "distance_to_the_next_valence_band_eV": 1.28}, "ground_state": {"method": "r²SCAN", "program": "dft", "energy_above_hull_meV_per_atom": 0, "magnetic_order": "none"}, "run_times": {"this_property": ["r²SCAN single point with band energies, 4 runs (10 atoms, 4×4×4 k-mesh): from 4 s (bands at 11 k-points) to 6 s (bands at 101 k-points) on 4 vCPUs, summing to 21 s.", "r²SCAN single point with band energies, 2 runs (10 atoms, 4×4×4 k-mesh, bands at 320 k-points): 5 to 9 s each on 16 vCPUs.", "BoltzTraP2, band interpolation and Boltzmann transport (10 atoms, 3 bands, 199 irreducible k-points): 12 s on 4 vCPUs (AMD EPYC).", "Together these used 5.9 vCPU-minutes."]}}